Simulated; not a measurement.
{"material": "ScRh on 6H-SiC(0001)", "family": "contacts to silicon carbide", "design": {"semiconductor": "6H-SiC", "face": "(0001)", "contact": "ScRh"}, "name": "ScRh on 6H-SiC(0001)", "semiconductor": "6H-SiC", "semiconductor_face": "(0001)", "contact": "ScRh", "contact_structure": "relaxed from COD 2310892", "contact_space_group": "Pm-3m", "spin": "none, so any magnetic order is left out", "terminating_element": null, "segregated_element": null, "method": "Periodic cells of alternating semiconductor and contact, each with two interfaces and its own orientation of the contact, which takes the strain. The learned potential PET-MAD chose each cell's endings and arrangement. Our DFT code then relaxed all but the semiconductor's middle in r²SCAN (PAW, 480 eV). A barrier joins r²SCAN's Fermi level to the bulk's HSE06 band edges through the electrostatic potential in that middle, with spin–orbit coupling in the valence edge. It is the named face's, and the interface energy is the mean of that face's and the opposite one's. The interface energy is against the bulk semiconductor and the strained contact, whose strain energy is the learned potential's, at the chemical potentials given, which are in the middle of any range that is left free, and against the pure element for any added atoms. That with no reservoir has each cell at the potentials that favour it least, of those that the two crystals allow. A relaxation has settled once its forces are under 0.12 eV/Å and the next step promises under 0.03 eV, or once they are under 0.35 eV/Å and two steps have gained under 0.03 eV.", "check_against_measurements": {"summary": "This method failed its comparison with measurements on such contacts. Against 8 published barriers of cleanly laid or reacted contacts on bare 6H-SiC, it was 0.39 eV off (root mean square), and 0.18 eV too high on average. Seven more, on oxygen-covered 3C-SiC, were 0.71 eV too low. Over all 15, the difference between two contacts was 0.51 eV off, which is worse than the 0.41 eV of predicting none, and had the right sign in only 12 of 23 pairs that differ by 0.2 eV or more. Most compounds, and interface energies, are unchecked. The calculated gaps are 0.11 to 0.14 eV under the measured ones in Hara's thesis (Kyoto University). So these values are this method's, and aren't known to be a real contact's.", "properties": {}}, "notes": ["on this polar face the barrier is rough, as the potential's slope in the semiconductor's middle is followed in a straight line to the face", "every interface is clean and at 0 K; the search lets the outer 3 to 4 Å of each crystal mix, which for a reactive metal can take up most or all of the contact, as that may be only 11 Å thick", "the search is short and can miss the lowest arrangement, and the barriers have no image lowering or band bending", "the k-mesh is shifted to leave out the zone's centre, so states at a band's very edge aren't sampled; a negative barrier means that the Fermi level lies in the band, and its size is rough", "VASP supplied the band edges' small steps from the k-mesh to the true extrema, and the spin–orbit shift", "the search could add or remove outer atoms, so the element that meets the contact needn't be the one that usually ends this face"], "caution": "Some of these results are doubtful; see the notes after them.", "electron_barrier_eV": 1.26, "hole_barrier_eV": 1.65, "hse06_band_gap_eV": 2.91, "interface_energy_J_per_m2": 1.61, "interface_energy_with_no_reservoir_J_per_m2": 2.09, "values_are": "means over the cells", "cells_without_a_result": 0, "barrier_standard_error_eV": 0.14, "barrier_standard_error_is": "from the 0.27 eV by which such a contact's cells usually scatter", "chemical_potentials_against_the_elements_eV": {"Si": -0.36, "C": -0.36, "Sc": -1.09, "Rh": -1.09}, "cells": [{"contact_face": "(110)", "contact_strains_percent": [4.8, -6.1], "area_angstrom2": 57.4, "formula": "C63Rh24Sc22Si71", "electron_barrier_eV": 1.19, "hole_barrier_eV": 1.72, "interface_energy_J_per_m2": 1.42, "rough_electron_barrier_at_the_opposite_face_eV": 1.5, "k_mesh": [6, 4, 1], "largest_force_eV_per_angstrom": 0.089, "relaxation_settled": true, "thickest_mixed_layer_angstrom": 1.8, "contact_atoms": 46, "contact_atoms_over_3.6_angstrom_from_the_semiconductors": 24, "structure_from_the_learned_potential": {"lattice_angstrom": [[0.0, 5.329, 0.0], [-10.768, -2.664, 0.0], [-3.725, -0.174, 38.297]], "species": ["Sc", "Rh", "Rh", "Sc", "Rh", "Sc", "Rh", "Sc", "Si", "Sc", "Sc", "Rh", "Rh", "Rh", "Rh", "Sc", "Si", "Si", "Si", "Si", "Si", "Si", "C", "C", "C", "C", "C", "C", "C", "Si", "Si", "Si", "Si", "Si", "Si", "Si", "C", "C", "C", "C", "C", "C", "C", "Si", "Si", "Si", "Si", "Si", "Si", "Si", "C", "C", "C", "C", "C", "C", "C", "Si", "Si", "Si", "Si", "Si", "Si", "Si", "C", "C", "C", "C", "C", "C", "C", "Si", "Si", "Si", "Si", "Si", "Si", "Si", "C", "C", "C", "C", "C", "C", "C", "Si", "Si", "Si", "Si", "Si", "Si", "Si", "C", "C", "C", "C", "C", "C", "C", "Si", "Si", "Si", "Si", "Si", "Si", "Si", "C", "C", "C", "C", "C", "C", "C", "Si", "Si", "Si", "Si", "Si", "Si", "Si", "C", "C", "C", "C", "C", "C", "C", "Si", "Si", "Si", "Si", "Si", "Si", "Si", "C", "C", "C", "C", "C", "C", "C", "Si", "Si", "Si", "Si", "Si", "Si", "Si", "Rh", "Sc", "Sc", "Rh", "Sc", "Rh", "Rh", "Si", "Rh", "Rh", "Sc", "Rh", "Sc", "Rh", "Sc", "Sc", "Sc", "Sc", "Sc", "Sc", "Rh", "Rh", "Rh", "Rh", "Sc", "Sc", "Sc", "Sc", "Rh", "Rh", "Rh", "Rh"], "cartesian_positions_angstrom": [[-6.437, 1.422, -16.642], [-9.224, 2.167, -16.641], [-1.124, 2.761, -16.466], [-3.839, 3.6, -16.421], [-6.611, -1.292, -16.387], [-1.092, 0.03, -16.31], [-3.778, 0.916, -16.337], [-9.25, -0.437, -16.211], [-2.367, 1.99, -14.642], [-8.049, 2.374, -14.385], [-5.552, -0.157, -14.211], [-0.089, 1.043, -13.961], [-4.715, 2.622, -13.939], [-2.706, -0.412, -13.777], [-8.164, -0.411, -13.646], [-0.056, 3.605, -12.87], [-6.468, 3.308, -12.335], [-4.132, 1.005, -12.25], [-2.974, 3.207, -12.234], [-9.257, -1.909, -12.219], [-1.66, 1.126, -12.2], [-7.815, 1.2, -12.1], [-0.002, 3.557, -10.47], [-6.179, 3.544, -10.444], [-4.582, 0.884, -10.393], [-3.083, 3.53, -10.374], [-9.247, -1.772, -10.352], [-1.524, 0.887, -10.341], [-7.699, 0.908, -10.296], [-4.621, -0.902, -9.812], [-1.51, 4.419, -9.797], [-0.004, 1.829, -9.772], [-6.135, 1.779, -9.761], [-7.702, -0.891, -9.758], [-9.292, 1.769, -9.743], [-3.062, 1.769, -9.704], [-4.623, -0.894, -7.905], [-1.541, 4.437, -7.886], [-6.141, 1.779, -7.878], [-7.69, -0.893, -7.876], [-10.768, -0.88, -7.872], [-9.241, 1.777, -7.858], [-3.075, 1.774, -7.84], [-6.151, -0.003, -7.246], [-3.078, -0.011, -7.245], [-0.01, 0.005, -7.239], [-7.694, 2.66, -7.24], [-9.233, -0.0, -7.233], [-1.532, 2.67, -7.23], [-4.614, 2.668, -7.232], [-9.229, -0.002, -5.342], [-6.153, 0.0, -5.351], [-7.691, 2.663, -5.347], [-3.081, -0.004, -5.348], [-4.617, 2.667, -5.342], [-0.004, 0.001, -5.344], [-1.538, 2.666, -5.339], [-0.0, 1.776, -4.718], [-7.691, -0.889, -4.72], [-9.232, 1.777, -4.721], [-4.616, -0.888, -4.718], [-6.154, 1.776, -4.72], [-1.54, 4.441, -4.718], [-3.077, 1.775, -4.721], [0.0, 1.776, -2.831], [-7.692, -0.888, -2.831], [-9.23, 1.776, -2.831], [-4.615, -0.888, -2.831], [-6.153, 1.776, -2.831], [-1.538, 4.441, -2.831], [-3.077, 1.776, -2.831], [-1.538, 0.888, -2.204], [-9.23, -1.776, -2.204], [0.0, 3.553, -2.204], [-6.153, 3.553, -2.204], [-7.692, 0.888, -2.204], [-3.077, 3.553, -2.204], [-4.615, 0.888, -2.204], [-1.538, 0.888, -0.317], [-9.23, -1.776, -0.317], [0.0, 3.553, -0.317], [-6.153, 3.553, -0.317], [-7.692, 0.888, -0.317], [-3.077, 3.553, -0.317], [-4.615, 0.888, -0.317], [-9.23, 0.0, 0.314], [-6.153, 0.0, 0.314], [-7.692, 2.664, 0.314], [-3.077, 0.0, 0.314], [-4.615, 2.664, 0.314], [0.0, 0.0, 0.314], [-1.538, 2.664, 0.314], [-9.23, 0.0, 2.206], [-6.153, 0.0, 2.206], [-7.692, 2.664, 2.206], [-3.077, 0.0, 2.206], [-4.615, 2.664, 2.206], [0.0, 0.0, 2.206], [-1.538, 2.664, 2.206], [-1.538, 0.888, 2.831], [-9.23, -1.776, 2.831], [0.0, 3.553, 2.831], [-6.153, 3.553, 2.831], [-7.692, 0.888, 2.831], [-3.077, 3.553, 2.831], [-4.615, 0.888, 2.831], [-1.531, 0.88, 4.72], [-9.23, -1.774, 4.732], [0.006, 3.55, 4.732], [-6.158, 3.557, 4.717], [-7.699, 0.884, 4.721], [-3.072, 3.556, 4.716], [-4.617, 0.901, 4.713], [-0.004, 1.773, 5.364], [-7.691, -0.89, 5.361], [-9.226, 1.782, 5.363], [-4.616, -0.874, 5.32], [-6.17, 1.778, 5.333], [-1.532, 4.431, 5.359], [-3.063, 1.776, 5.329], [-4.618, -0.87, 7.191], [-3.059, 1.771, 7.209], [-6.184, 1.781, 7.219], [-0.008, 1.77, 7.266], [-1.532, 4.421, 7.263], [-9.218, 1.792, 7.266], [-7.687, -0.88, 7.27], [-4.62, 2.663, 7.73], [-3.075, -0.005, 7.839], [-9.24, 0.011, 7.87], [-6.138, 0.017, 7.865], [-10.767, 2.653, 7.9], [-1.542, 2.65, 7.923], [-7.691, 2.688, 7.929], [-4.633, 2.642, 9.546], [-3.093, -0.022, 9.731], [-9.252, 0.025, 9.735], [-10.765, 2.63, 9.795], [-6.099, 0.036, 9.799], [-1.56, 2.631, 9.901], [-7.678, 2.733, 9.928], [-4.579, -1.024, 10.297], [-3.216, 1.762, 10.345], [-6.062, 1.837, 10.425], [-7.7, -0.703, 10.461], [-10.711, -0.941, 10.478], [-9.233, 1.75, 10.498], [-1.56, 4.473, 10.497], [-4.509, 2.922, 12.437], [-7.538, 2.976, 12.634], [-1.865, 2.157, 12.68], [-7.982, 0.375, 12.678], [-5.012, 0.242, 12.677], [-10.216, -1.458, 12.802], [-1.887, 4.736, 12.839], [-10.264, 1.326, 13.04], [-6.228, -1.048, 14.853], [-3.467, 1.056, 14.896], [-3.536, 3.704, 14.891], [-8.917, 2.214, 14.975], [-8.888, -0.442, 14.997], [-0.751, 3.01, 15.057], [-0.79, 0.339, 15.067], [-6.199, 1.629, 15.014], [-10.22, 1.301, 17.315], [-7.505, 3.288, 17.283], [-2.198, 2.007, 17.261], [-4.828, -0.01, 17.253], [-10.212, -1.368, 17.304], [-7.519, 0.622, 17.262], [-2.165, 4.659, 17.263], [-4.869, 2.664, 17.227], [-8.857, -0.388, 19.518], [-6.165, 1.625, 19.593], [-0.849, 0.366, 19.548], [-3.505, 3.638, 19.537], [-8.852, 2.299, 19.579], [-6.183, -1.023, 19.593], [-0.819, 2.98, 19.553], [-3.532, 0.993, 19.555]]}, "structure_relaxed_in_r2scan": {"lattice_angstrom": [[0.0, 5.329, 0.0], [-10.768, -2.664, 0.0], [-3.745, -0.176, 38.313]], "species": ["Sc", "Rh", "Rh", "Sc", "Rh", "Sc", "Rh", "Sc", "Si", "Sc", "Sc", "Rh", "Rh", "Rh", "Rh", "Sc", "Si", "Si", "Si", "Si", "Si", "Si", "C", "C", "C", "C", "C", "C", "C", "Si", "Si", "Si", "Si", "Si", "Si", "Si", "C", "C", "C", "C", "C", "C", "C", "Si", "Si", "Si", "Si", "Si", "Si", "Si", "C", "C", "C", "C", "C", "C", "C", "Si", "Si", "Si", "Si", "Si", "Si", "Si", "C", "C", "C", "C", "C", "C", "C", "Si", "Si", "Si", "Si", "Si", "Si", "Si", "C", "C", "C", "C", "C", "C", "C", "Si", "Si", "Si", "Si", "Si", "Si", "Si", "C", "C", "C", "C", "C", "C", "C", "Si", "Si", "Si", "Si", "Si", "Si", "Si", "C", "C", "C", "C", "C", "C", "C", "Si", "Si", "Si", "Si", "Si", "Si", "Si", "C", "C", "C", "C", "C", "C", "C", "Si", "Si", "Si", "Si", "Si", "Si", "Si", "C", "C", "C", "C", "C", "C", "C", "Si", "Si", "Si", "Si", "Si", "Si", "Si", "Rh", "Sc", "Sc", "Rh", "Sc", "Rh", "Rh", "Si", "Rh", "Rh", "Sc", "Rh", "Sc", "Rh", "Sc", "Sc", "Sc", "Sc", "Sc", "Sc", "Rh", "Rh", "Rh", "Rh", "Sc", "Sc", "Sc", "Sc", "Rh", "Rh", "Rh", "Rh"], "cartesian_positions_angstrom": [[-6.406, 1.442, -16.617], [-9.196, 2.162, -16.667], [-1.117, 2.728, -16.495], [-3.831, 3.595, -16.424], [-6.567, -1.264, -16.423], [-1.069, -0.011, -16.264], [-3.728, 0.915, -16.339], [-9.224, -0.439, -16.188], [-2.337, 2.023, -14.647], [-8.078, 2.333, -14.383], [-5.539, -0.186, -14.196], [-0.121, 1.096, -13.936], [-4.674, 2.616, -13.938], [-2.688, -0.36, -13.742], [-8.126, -0.47, -13.646], [-0.055, 3.65, -12.847], [-6.477, 3.264, -12.348], [-4.119, 1.02, -12.243], [-2.973, 3.236, -12.224], [-9.27, -1.91, -12.218], [-1.646, 1.148, -12.167], [-7.85, 1.177, -12.113], [-0.008, 3.559, -10.448], [-6.188, 3.538, -10.456], [-4.586, 0.889, -10.404], [-3.094, 3.531, -10.367], [-9.259, -1.775, -10.355], [-1.533, 0.891, -10.321], [-7.707, 0.905, -10.303], [-4.633, -0.901, -9.817], [-1.516, 4.422, -9.788], [-0.006, 1.825, -9.765], [-6.145, 1.78, -9.768], [-7.71, -0.892, -9.772], [-9.292, 1.769, -9.742], [-3.069, 1.772, -9.694], [-4.629, -0.892, -7.904], [-1.545, 4.436, -7.878], [-6.145, 1.778, -7.878], [-7.694, -0.893, -7.88], [-10.77, -0.882, -7.864], [-9.244, 1.777, -7.854], [-3.08, 1.775, -7.833], [-6.156, -0.002, -7.253], [-3.083, -0.012, -7.247], [-0.011, 0.004, -7.238], [-7.697, 2.662, -7.246], [-9.235, -0.0, -7.236], [-1.534, 2.669, -7.229], [-4.62, 2.669, -7.236], [-9.228, -0.002, -5.341], [-6.154, 0.0, -5.353], [-7.692, 2.664, -5.348], [-3.083, -0.005, -5.348], [-4.619, 2.669, -5.344], [-0.006, 0.001, -5.341], [-1.538, 2.666, -5.337], [-0.0, 1.776, -4.718], [-7.691, -0.888, -4.722], [-9.232, 1.776, -4.723], [-4.618, -0.887, -4.72], [-6.156, 1.776, -4.723], [-1.542, 4.441, -4.719], [-3.079, 1.775, -4.723], [0.0, 1.776, -2.831], [-7.692, -0.888, -2.831], [-9.23, 1.776, -2.831], [-4.615, -0.888, -2.831], [-6.153, 1.776, -2.831], [-1.538, 4.441, -2.831], [-3.077, 1.776, -2.831], [-1.538, 0.888, -2.204], [-9.23, -1.776, -2.204], [0.0, 3.553, -2.204], [-6.153, 3.553, -2.204], [-7.692, 0.888, -2.204], [-3.077, 3.553, -2.204], [-4.615, 0.888, -2.204], [-1.538, 0.888, -0.317], [-9.23, -1.776, -0.317], [0.0, 3.553, -0.317], [-6.153, 3.553, -0.317], [-7.692, 0.888, -0.317], [-3.077, 3.553, -0.317], [-4.615, 0.888, -0.317], [-9.23, 0.0, 0.314], [-6.153, 0.0, 0.314], [-7.692, 2.664, 0.314], [-3.077, 0.0, 0.314], [-4.615, 2.664, 0.314], [0.0, 0.0, 0.314], [-1.538, 2.664, 0.314], [-9.23, 0.0, 2.206], [-6.153, 0.0, 2.206], [-7.692, 2.664, 2.206], [-3.077, 0.0, 2.206], [-4.615, 2.664, 2.206], [0.0, 0.0, 2.206], [-1.538, 2.664, 2.206], [-1.538, 0.888, 2.831], [-9.23, -1.776, 2.831], [0.0, 3.553, 2.831], [-6.153, 3.553, 2.831], [-7.692, 0.888, 2.831], [-3.077, 3.553, 2.831], [-4.615, 0.888, 2.831], [-1.53, 0.88, 4.717], [-9.23, -1.774, 4.732], [0.004, 3.552, 4.733], [-6.16, 3.557, 4.715], [-7.701, 0.884, 4.719], [-3.074, 3.556, 4.713], [-4.618, 0.902, 4.712], [-0.004, 1.775, 5.365], [-7.692, -0.888, 5.362], [-9.225, 1.783, 5.365], [-4.617, -0.874, 5.317], [-6.174, 1.778, 5.333], [-1.536, 4.433, 5.358], [-3.06, 1.776, 5.329], [-4.618, -0.868, 7.18], [-3.057, 1.773, 7.203], [-6.184, 1.785, 7.216], [-0.008, 1.774, 7.263], [-1.537, 4.426, 7.258], [-9.218, 1.791, 7.267], [-7.685, -0.878, 7.275], [-4.619, 2.667, 7.722], [-3.082, -0.001, 7.839], [-9.239, 0.012, 7.878], [-6.132, 0.022, 7.869], [-10.769, 2.655, 7.897], [-1.542, 2.653, 7.927], [-7.689, 2.689, 7.936], [-4.635, 2.65, 9.523], [-3.104, -0.012, 9.726], [-9.252, 0.032, 9.744], [-10.768, 2.637, 9.783], [-6.099, 0.039, 9.792], [-1.558, 2.639, 9.895], [-7.675, 2.736, 9.945], [-4.578, -1.028, 10.301], [-3.227, 1.774, 10.342], [-6.042, 1.844, 10.434], [-7.691, -0.692, 10.469], [-10.712, -0.938, 10.484], [-9.248, 1.761, 10.485], [-1.57, 4.486, 10.494], [-4.509, 2.866, 12.427], [-7.564, 2.978, 12.609], [-1.854, 2.149, 12.63], [-7.953, 0.371, 12.699], [-5.028, 0.199, 12.651], [-10.222, -1.468, 12.824], [-1.859, 4.727, 12.842], [-10.249, 1.331, 13.051], [-6.216, -1.049, 14.856], [-3.47, 1.039, 14.906], [-3.525, 3.692, 14.869], [-8.905, 2.222, 14.981], [-8.888, -0.434, 15.0], [-0.755, 2.996, 15.062], [-0.787, 0.33, 15.059], [-6.195, 1.632, 15.0], [-10.22, 1.3, 17.321], [-7.504, 3.281, 17.289], [-2.198, 1.994, 17.254], [-4.836, -0.029, 17.244], [-10.214, -1.37, 17.312], [-7.519, 0.616, 17.263], [-2.162, 4.648, 17.27], [-4.859, 2.646, 17.23], [-8.857, -0.388, 19.532], [-6.165, 1.601, 19.606], [-0.849, 0.368, 19.568], [-3.5, 3.629, 19.548], [-8.853, 2.294, 19.581], [-6.179, -1.039, 19.6], [-0.81, 2.974, 19.558], [-3.529, 0.986, 19.553]]}}, {"contact_face": "(111)", "contact_strains_percent": [1.7, 1.7], "area_angstrom2": 73.8, "formula": "C72Rh28Sc27Si81", "electron_barrier_eV": 1.25, "hole_barrier_eV": 1.66, "interface_energy_J_per_m2": 1.71, "rough_electron_barrier_at_the_opposite_face_eV": 1.64, "k_mesh": [4, 4, 1], "largest_force_eV_per_angstrom": 0.099, "relaxation_settled": true, "thickest_mixed_layer_angstrom": 1.4, "contact_atoms": 55, "contact_atoms_over_3.6_angstrom_from_the_semiconductors": 33, "structure_from_the_learned_potential": {"lattice_angstrom": [[9.23, 0.0, 0.0], [-4.615, 7.993, 0.0], [-0.682, 2.969, 35.068]], "species": ["Rh", "Rh", "Rh", "Rh", "Sc", "Sc", "Sc", "Sc", "Rh", "Rh", "Rh", "Rh", "Si", "Sc", "Sc", "Sc", "Si", "Si", "Si", "Si", "Si", "Si", "C", "C", "C", "C", "C", "C", "C", "C", "C", "Si", "Si", "Si", "Si", "Si", "Si", "Si", "Si", "Si", "C", "C", "C", "C", "C", "C", "C", "C", "C", "Si", "Si", "Si", "Si", "Si", "Si", "Si", "Si", "Si", "C", "C", "C", "C", "C", "C", "C", "C", "C", "Si", "Si", "Si", "Si", "Si", "Si", "Si", "Si", "Si", "C", "C", "C", "C", "C", "C", "C", "C", "C", "Si", "Si", "Si", "Si", "Si", "Si", "Si", "Si", "Si", "C", "C", "C", "C", "C", "C", "C", "C", "C", "Si", "Si", "Si", "Si", "Si", "Si", "Si", "Si", "Si", "C", "C", "C", "C", "C", "C", "C", "C", "C", "Si", "Si", "Si", "Si", "Si", "Si", "Si", "Si", "Si", "C", "C", "C", "C", "C", "C", "C", "C", "C", "Si", "Si", "Si", "Si", "Si", "Si", "Si", "Si", "Si", "C", "C", "C", "C", "C", "C", "C", "C", "C", "Si", "Si", "Si", "Si", "Si", "Si", "Si", "Si", "Si", "Si", "Si", "Rh", "Rh", "Rh", "Rh", "Sc", "Sc", "Sc", "Sc", "Rh", "Rh", "Rh", "Rh", "Sc", "Sc", "Sc", "Sc", "Rh", "Rh", "Rh", "Rh", "Sc", "Sc", "Sc", "Sc", "Rh", "Rh", "Rh", "Rh", "Sc", "Sc", "Sc", "Sc", "Rh", "Rh", "Rh", "Rh", "Sc", "Sc", "Sc", "Sc"], "cartesian_positions_angstrom": [[6.465, -0.006, -13.495], [-0.407, 3.995, -13.331], [1.819, 0.033, -13.225], [4.158, 3.974, -13.199], [-0.517, 6.665, -12.648], [4.174, 6.588, -12.466], [6.504, 2.773, -12.384], [1.793, 2.658, -12.171], [-2.542, 5.414, -11.514], [1.837, 5.534, -11.46], [8.369, 1.021, -11.367], [4.273, 1.287, -11.305], [1.617, 7.938, -11.232], [-3.226, 7.628, -10.242], [4.5, 4.335, -10.24], [-0.303, 6.572, -9.795], [3.262, 6.936, -9.814], [-1.694, 4.026, -9.807], [6.151, 1.902, -9.746], [0.076, 2.247, -9.674], [1.62, 4.12, -9.667], [2.887, 2.015, -9.629], [-3.056, 7.139, -7.956], [4.615, 4.434, -7.927], [3.078, 7.097, -7.911], [-1.556, 4.439, -7.911], [6.155, 1.743, -7.87], [0.004, 1.809, -7.833], [1.534, 4.438, -7.815], [3.062, 1.79, -7.792], [-0.003, 7.086, -7.771], [6.12, 5.365, -7.341], [-4.586, 7.988, -7.293], [3.116, 5.311, -7.266], [1.53, 7.96, -7.257], [4.621, 2.703, -7.253], [-1.551, 7.977, -7.238], [7.679, 2.665, -7.217], [-0.013, 5.317, -7.195], [1.532, 2.67, -7.15], [-0.001, 0.002, -5.373], [7.683, 2.666, -5.338], [6.153, 5.337, -5.384], [-1.545, 7.999, -5.335], [1.536, 2.666, -5.296], [-0.008, 5.312, -5.32], [1.548, 7.991, -5.35], [4.621, 2.664, -5.349], [3.078, 5.331, -5.356], [3.082, 7.106, -4.727], [6.15, 1.77, -4.719], [4.624, 4.446, -4.736], [-3.079, 7.104, -4.734], [-0.007, 1.77, -4.714], [-1.558, 4.445, -4.719], [-0.002, 7.108, -4.727], [3.085, 1.774, -4.71], [1.544, 4.446, -4.706], [3.077, 7.105, -2.831], [6.153, 1.776, -2.831], [4.615, 4.441, -2.831], [-3.077, 7.105, -2.831], [0.0, 1.776, -2.831], [-1.538, 4.441, -2.831], [0.0, 7.105, -2.831], [3.077, 1.776, -2.831], [1.538, 4.441, -2.831], [1.538, 6.217, -2.204], [4.615, 0.888, -2.204], [3.077, 3.553, -2.204], [4.615, 6.217, -2.204], [7.692, 0.888, -2.204], [6.153, 3.553, -2.204], [-1.538, 6.217, -2.204], [1.538, 0.888, -2.204], [0.0, 3.553, -2.204], [1.538, 6.217, -0.317], [4.615, 0.888, -0.317], [3.077, 3.553, -0.317], [4.615, 6.217, -0.317], [7.692, 0.888, -0.317], [6.153, 3.553, -0.317], [-1.538, 6.217, -0.317], [1.538, 0.888, -0.317], [0.0, 3.553, -0.317], [0.0, 0.0, 0.314], [7.692, 2.664, 0.314], [6.153, 5.329, 0.314], [-1.538, 7.993, 0.314], [1.538, 2.664, 0.314], [0.0, 5.329, 0.314], [1.538, 7.993, 0.314], [4.615, 2.664, 0.314], [3.077, 5.329, 0.314], [0.0, 0.0, 2.206], [7.692, 2.664, 2.206], [6.153, 5.329, 2.206], [-1.538, 7.993, 2.206], [1.538, 2.664, 2.206], [0.0, 5.329, 2.206], [1.538, 7.993, 2.206], [4.615, 2.664, 2.206], [3.077, 5.329, 2.206], [1.538, 6.217, 2.831], [4.615, 0.888, 2.831], [3.077, 3.553, 2.831], [4.615, 6.217, 2.831], [7.692, 0.888, 2.831], [6.153, 3.553, 2.831], [-1.538, 6.217, 2.831], [1.538, 0.888, 2.831], [0.0, 3.553, 2.831], [1.536, 6.213, 4.718], [4.61, 0.887, 4.723], [3.077, 3.552, 4.731], [4.62, 6.212, 4.72], [7.692, 0.894, 4.718], [6.156, 3.559, 4.722], [-1.54, 6.219, 4.716], [1.54, 0.889, 4.726], [-0.0, 3.555, 4.724], [3.079, 7.103, 5.321], [6.146, 1.784, 5.337], [4.618, 4.436, 5.358], [-3.073, 7.104, 5.35], [0.004, 1.78, 5.348], [-1.534, 4.45, 5.352], [-0.005, 7.098, 5.343], [3.076, 1.777, 5.362], [1.534, 4.438, 5.357], [3.08, 7.102, 7.19], [6.138, 1.788, 7.22], [-0.004, 7.094, 7.23], [0.004, 1.782, 7.244], [-3.072, 7.106, 7.247], [-1.528, 4.459, 7.252], [1.534, 4.438, 7.259], [4.618, 4.432, 7.263], [3.072, 1.777, 7.272], [1.541, 7.991, 7.785], [7.68, 2.675, 7.829], [4.603, 7.986, 7.835], [3.072, 5.339, 7.844], [-1.525, 7.99, 7.881], [-3.073, 5.331, 7.88], [4.604, 2.655, 7.908], [1.54, 2.669, 7.907], [0.014, 5.335, 7.92], [1.548, 7.993, 9.632], [7.664, 2.684, 9.694], [4.589, 7.981, 9.73], [3.073, 5.355, 9.727], [-1.509, 7.981, 9.788], [-3.076, 5.329, 9.79], [1.531, 2.664, 9.851], [4.584, 2.635, 9.882], [0.045, 5.343, 9.872], [-0.042, 1.757, 10.332], [6.164, 1.715, 10.352], [3.025, 7.13, 10.388], [-3.086, 7.153, 10.374], [4.567, 4.449, 10.4], [-1.517, 4.43, 10.462], [0.083, 7.163, 10.461], [3.009, 1.708, 10.565], [1.625, 4.448, 10.527], [7.978, 1.858, 12.339], [5.825, 5.614, 12.42], [6.064, 0.24, 12.432], [3.492, 4.648, 12.581], [-3.088, 8.025, 12.643], [-1.53, 4.195, 12.822], [1.218, 2.973, 13.264], [5.479, 2.882, 13.331], [-0.953, 6.902, 13.388], [3.571, 7.061, 13.511], [3.419, 1.58, 14.363], [1.219, 5.595, 14.396], [8.084, 1.65, 14.591], [5.771, 5.619, 14.682], [5.783, 0.281, 15.301], [3.43, 4.292, 15.332], [1.218, 0.314, 15.376], [-1.097, 4.299, 15.444], [-1.119, 6.946, 16.238], [1.171, 2.952, 16.194], [3.502, 6.986, 16.28], [5.768, 2.956, 16.202], [8.107, 1.619, 17.243], [5.782, 5.636, 17.27], [3.492, 1.633, 17.111], [1.194, 5.639, 17.152], [1.194, 0.315, 18.101], [-1.112, 4.3, 18.13], [5.793, 0.282, 18.066], [3.46, 4.31, 18.092], [5.78, 2.96, 18.92], [3.468, 6.952, 19.03], [1.189, 2.988, 19.019], [-1.108, 6.959, 19.02], [8.088, 1.636, 19.927], [5.784, 5.623, 19.973], [3.5, 1.662, 19.853], [1.184, 5.616, 20.005], [3.441, 4.361, 20.86], [5.792, 0.23, 20.806], [-1.107, 4.322, 20.869], [1.16, 0.293, 20.774]]}, "structure_relaxed_in_r2scan": {"lattice_angstrom": [[9.23, 0.0, 0.0], [-4.615, 7.993, 0.0], [-0.678, 3.0, 35.059]], "species": ["Rh", "Rh", "Rh", "Rh", "Sc", "Sc", "Sc", "Sc", "Rh", "Rh", "Rh", "Rh", "Si", "Sc", "Sc", "Sc", "Si", "Si", "Si", "Si", "Si", "Si", "C", "C", "C", "C", "C", "C", "C", "C", "C", "Si", "Si", "Si", "Si", "Si", "Si", "Si", "Si", "Si", "C", "C", "C", "C", "C", "C", "C", "C", "C", "Si", "Si", "Si", "Si", "Si", "Si", "Si", "Si", "Si", "C", "C", "C", "C", "C", "C", "C", "C", "C", "Si", "Si", "Si", "Si", "Si", "Si", "Si", "Si", "Si", "C", "C", "C", "C", "C", "C", "C", "C", "C", "Si", "Si", "Si", "Si", "Si", "Si", "Si", "Si", "Si", "C", "C", "C", "C", "C", "C", "C", "C", "C", "Si", "Si", "Si", "Si", "Si", "Si", "Si", "Si", "Si", "C", "C", "C", "C", "C", "C", "C", "C", "C", "Si", "Si", "Si", "Si", "Si", "Si", "Si", "Si", "Si", "C", "C", "C", "C", "C", "C", "C", "C", "C", "Si", "Si", "Si", "Si", "Si", "Si", "Si", "Si", "Si", "C", "C", "C", "C", "C", "C", "C", "C", "C", "Si", "Si", "Si", "Si", "Si", "Si", "Si", "Si", "Si", "Si", "Si", "Rh", "Rh", "Rh", "Rh", "Sc", "Sc", "Sc", "Sc", "Rh", "Rh", "Rh", "Rh", "Sc", "Sc", "Sc", "Sc", "Rh", "Rh", "Rh", "Rh", "Sc", "Sc", "Sc", "Sc", "Rh", "Rh", "Rh", "Rh", "Sc", "Sc", "Sc", "Sc", "Rh", "Rh", "Rh", "Rh", "Sc", "Sc", "Sc", "Sc"], "cartesian_positions_angstrom": [[6.462, -0.012, -13.488], [-0.401, 3.983, -13.351], [1.851, 0.0, -13.286], [4.176, 3.971, -13.243], [-0.5, 6.647, -12.623], [4.184, 6.59, -12.463], [6.505, 2.766, -12.381], [1.799, 2.655, -12.139], [-2.531, 5.422, -11.535], [1.814, 5.581, -11.423], [8.34, 1.044, -11.348], [4.284, 1.266, -11.264], [1.612, 7.955, -11.215], [-3.223, 7.622, -10.228], [4.48, 4.327, -10.249], [-0.299, 6.492, -9.776], [3.269, 6.963, -9.818], [-1.78, 3.992, -9.813], [6.117, 1.897, -9.727], [0.09, 2.272, -9.688], [1.642, 4.112, -9.666], [2.878, 1.994, -9.617], [-3.051, 7.135, -7.954], [4.61, 4.434, -7.928], [3.083, 7.104, -7.921], [-1.556, 4.436, -7.925], [6.15, 1.751, -7.864], [0.011, 1.82, -7.846], [1.537, 4.442, -7.817], [3.061, 1.795, -7.781], [-0.007, 7.088, -7.773], [6.116, 5.363, -7.342], [-4.58, 7.994, -7.301], [3.118, 5.32, -7.265], [1.53, 7.963, -7.26], [4.616, 2.708, -7.241], [-1.552, 7.978, -7.235], [7.682, 2.666, -7.218], [-0.012, 5.322, -7.192], [1.535, 2.674, -7.144], [0.0, 0.007, -5.375], [7.684, 2.668, -5.339], [6.154, 5.337, -5.388], [-1.544, 8.0, -5.331], [1.535, 2.669, -5.292], [-0.011, 5.312, -5.32], [1.547, 7.992, -5.351], [4.621, 2.667, -5.341], [3.076, 5.335, -5.355], [3.082, 7.109, -4.73], [6.149, 1.77, -4.72], [4.623, 4.45, -4.733], [-3.079, 7.104, -4.734], [-0.008, 1.771, -4.715], [-1.559, 4.445, -4.72], [-0.002, 7.11, -4.726], [3.086, 1.773, -4.71], [1.543, 4.448, -4.706], [3.077, 7.105, -2.831], [6.153, 1.776, -2.831], [4.615, 4.441, -2.831], [-3.077, 7.105, -2.831], [0.0, 1.776, -2.831], [-1.538, 4.441, -2.831], [0.0, 7.105, -2.831], [3.077, 1.776, -2.831], [1.538, 4.441, -2.831], [1.538, 6.217, -2.204], [4.615, 0.888, -2.204], [3.077, 3.553, -2.204], [4.615, 6.217, -2.204], [7.692, 0.888, -2.204], [6.153, 3.553, -2.204], [-1.538, 6.217, -2.204], [1.538, 0.888, -2.204], [0.0, 3.553, -2.204], [1.538, 6.217, -0.317], [4.615, 0.888, -0.317], [3.077, 3.553, -0.317], [4.615, 6.217, -0.317], [7.692, 0.888, -0.317], [6.153, 3.553, -0.317], [-1.538, 6.217, -0.317], [1.538, 0.888, -0.317], [0.0, 3.553, -0.317], [0.0, 0.0, 0.314], [7.692, 2.664, 0.314], [6.153, 5.329, 0.314], [-1.538, 7.993, 0.314], [1.538, 2.664, 0.314], [0.0, 5.329, 0.314], [1.538, 7.993, 0.314], [4.615, 2.664, 0.314], [3.077, 5.329, 0.314], [0.0, 0.0, 2.206], [7.692, 2.664, 2.206], [6.153, 5.329, 2.206], [-1.538, 7.993, 2.206], [1.538, 2.664, 2.206], [0.0, 5.329, 2.206], [1.538, 7.993, 2.206], [4.615, 2.664, 2.206], [3.077, 5.329, 2.206], [1.538, 6.217, 2.831], [4.615, 0.888, 2.831], [3.077, 3.553, 2.831], [4.615, 6.217, 2.831], [7.692, 0.888, 2.831], [6.153, 3.553, 2.831], [-1.538, 6.217, 2.831], [1.538, 0.888, 2.831], [0.0, 3.553, 2.831], [1.534, 6.211, 4.715], [4.607, 0.884, 4.722], [3.073, 3.55, 4.73], [4.618, 6.209, 4.719], [7.688, 0.892, 4.717], [6.155, 3.558, 4.722], [-1.544, 6.216, 4.715], [1.537, 0.887, 4.726], [-0.004, 3.551, 4.723], [3.077, 7.101, 5.32], [6.141, 1.783, 5.335], [4.614, 4.432, 5.358], [-3.078, 7.102, 5.35], [-0.001, 1.776, 5.349], [-1.536, 4.449, 5.356], [-0.008, 7.093, 5.34], [3.073, 1.775, 5.36], [1.53, 4.437, 5.355], [3.076, 7.097, 7.183], [6.13, 1.784, 7.215], [-0.009, 7.086, 7.222], [-0.008, 1.774, 7.241], [-3.079, 7.099, 7.245], [-1.535, 4.453, 7.257], [1.527, 4.433, 7.252], [4.609, 4.425, 7.262], [3.065, 1.771, 7.266], [1.535, 7.986, 7.779], [7.668, 2.666, 7.84], [4.595, 7.979, 7.842], [3.063, 5.337, 7.845], [-1.529, 7.982, 7.876], [-3.085, 5.324, 7.884], [4.596, 2.646, 7.913], [1.527, 2.663, 7.902], [0.01, 5.33, 7.93], [1.539, 7.985, 9.616], [7.643, 2.673, 9.703], [4.578, 7.972, 9.733], [3.057, 5.354, 9.718], [-1.517, 7.962, 9.773], [-3.09, 5.316, 9.795], [1.511, 2.654, 9.828], [4.56, 2.622, 9.892], [0.034, 5.331, 9.894], [-0.058, 1.751, 10.325], [6.147, 1.701, 10.361], [3.009, 7.123, 10.392], [-3.093, 7.142, 10.37], [4.546, 4.445, 10.404], [-1.534, 4.412, 10.478], [0.079, 7.163, 10.461], [2.969, 1.683, 10.555], [1.62, 4.434, 10.528], [8.006, 1.851, 12.342], [5.837, 5.612, 12.394], [6.113, 0.258, 12.471], [3.519, 4.688, 12.609], [-2.97, 8.019, 12.627], [-1.569, 4.164, 12.851], [1.247, 2.985, 13.229], [5.455, 2.872, 13.29], [-0.895, 6.872, 13.33], [3.634, 7.095, 13.462], [3.423, 1.585, 14.399], [1.262, 5.609, 14.436], [8.082, 1.695, 14.602], [5.808, 5.662, 14.671], [5.811, 0.301, 15.284], [3.466, 4.312, 15.328], [1.22, 0.351, 15.353], [-1.088, 4.31, 15.448], [-1.102, 6.964, 16.252], [1.187, 2.972, 16.231], [3.522, 7.007, 16.283], [5.775, 2.973, 16.229], [8.116, 1.633, 17.239], [5.784, 5.655, 17.253], [3.512, 1.643, 17.112], [1.214, 5.653, 17.151], [1.202, 0.321, 18.098], [-1.106, 4.311, 18.137], [5.802, 0.303, 18.064], [3.478, 4.315, 18.092], [5.79, 2.981, 18.928], [3.471, 6.962, 19.029], [1.203, 3.004, 19.016], [-1.1, 6.965, 19.015], [8.095, 1.651, 19.915], [5.798, 5.63, 19.952], [3.511, 1.672, 19.837], [1.19, 5.63, 19.984], [3.456, 4.378, 20.868], [5.799, 0.245, 20.819], [-1.088, 4.334, 20.896], [1.168, 0.313, 20.765]]}}, {"contact_face": "(110)", "contact_strains_percent": [6.8, -5.1], "area_angstrom2": 73.8, "formula": "C72Rh31Sc30Si79", "electron_barrier_eV": 1.15, "hole_barrier_eV": 1.76, "interface_energy_J_per_m2": 1.59, "rough_electron_barrier_at_the_opposite_face_eV": 1.79, "k_mesh": [4, 4, 1], "largest_force_eV_per_angstrom": 0.078, "relaxation_settled": true, "thickest_mixed_layer_angstrom": 0.0, "contact_atoms": 61, "contact_atoms_over_3.6_angstrom_from_the_semiconductors": 40, "structure_from_the_learned_potential": {"lattice_angstrom": [[-1.538, 7.993, 0.0], [-9.23, 0.0, 0.0], [-2.483, -2.564, 35.683]], "species": ["Sc", "Rh", "Sc", "Rh", "Rh", "Sc", "Rh", "Rh", "Sc", "Sc", "Sc", "Sc", "Rh", "Sc", "Rh", "Sc", "Rh", "Rh", "Rh", "Sc", "Si", "Rh", "Si", "Si", "Si", "Si", "Si", "Si", "C", "C", "C", "C", "C", "C", "C", "C", "C", "Si", "Si", "Si", "Si", "Si", "Si", "Si", "Si", "Si", "C", "C", "C", "C", "C", "C", "C", "C", "C", "Si", "Si", "Si", "Si", "Si", "Si", "Si", "Si", "Si", "C", "C", "C", "C", "C", "C", "C", "C", "C", "Si", "Si", "Si", "Si", "Si", "Si", "Si", "Si", "Si", "C", "C", "C", "C", "C", "C", "C", "C", "C", "Si", "Si", "Si", "Si", "Si", "Si", "Si", "Si", "Si", "C", "C", "C", "C", "C", "C", "C", "C", "C", "Si", "Si", "Si", "Si", "Si", "Si", "Si", "Si", "Si", "C", "C", "C", "C", "C", "C", "C", "C", "C", "Si", "Si", "Si", "Si", "Si", "Si", "Si", "Si", "Si", "C", "C", "C", "C", "C", "C", "C", "C", "C", "Si", "Si", "Si", "Si", "Si", "Si", "Si", "Si", "Si", "C", "C", "C", "C", "C", "C", "C", "C", "C", "Si", "Si", "Si", "Si", "Si", "Si", "Si", "Si", "Si", "Rh", "Rh", "Rh", "Sc", "Sc", "Sc", "Rh", "Sc", "Sc", "Rh", "Sc", "Rh", "Rh", "Sc", "Rh", "Sc", "Rh", "Rh", "Sc", "Sc", "Sc", "Sc", "Sc", "Sc", "Sc", "Rh", "Rh", "Rh", "Rh", "Rh", "Sc", "Sc", "Sc", "Sc", "Sc", "Rh", "Rh", "Rh", "Rh", "Rh"], "cartesian_positions_angstrom": [[-5.968, 6.071, -14.109], [-3.316, 7.023, -14.044], [-9.854, 7.595, -14.002], [-0.474, 2.125, -13.981], [-4.549, 3.837, -13.983], [-1.972, 4.459, -13.909], [-5.773, 0.355, -13.903], [-8.511, 5.129, -13.895], [-3.372, 1.502, -13.858], [-6.99, 2.703, -13.823], [-1.225, 0.681, -11.943], [-4.062, 5.803, -11.868], [-1.292, 6.046, -11.752], [-7.77, 6.658, -11.705], [-6.262, 4.053, -11.662], [-9.114, 3.618, -11.649], [-7.871, 0.973, -11.545], [-3.866, 0.221, -11.467], [-3.388, 3.235, -11.202], [-5.786, 1.774, -10.263], [-2.062, 4.77, -9.85], [-3.075, 7.111, -9.801], [-9.818, 7.24, -9.796], [-2.751, 1.52, -9.748], [-7.372, 4.844, -9.726], [-5.867, 6.805, -9.657], [-4.696, 4.54, -9.655], [-9.413, 1.482, -9.655], [-1.587, 4.458, -7.967], [-6.127, 1.771, -7.962], [-9.278, 7.12, -7.937], [-7.672, 4.468, -7.892], [-3.051, 1.748, -7.879], [-6.116, 7.099, -7.812], [-9.219, 1.782, -7.825], [-4.626, 4.417, -7.788], [-3.085, 7.11, -7.69], [-6.163, 0.017, -7.33], [-9.257, 5.337, -7.325], [-7.636, 2.658, -7.314], [-1.541, 2.691, -7.271], [-4.624, 2.619, -7.267], [-3.089, 5.34, -7.194], [-4.6, 7.993, -7.171], [-6.149, 5.332, -7.174], [-1.555, 7.99, -7.17], [-7.702, 7.985, -5.39], [-7.683, 2.671, -5.383], [-9.241, 5.33, -5.396], [-4.622, 8.001, -5.298], [-4.611, 2.65, -5.358], [-6.155, 5.328, -5.309], [0.011, 0.007, -5.302], [-1.539, 2.676, -5.366], [-3.078, 5.317, -5.313], [-9.224, 7.103, -4.728], [-9.221, 1.79, -4.728], [-1.536, 4.443, -4.722], [-6.165, 7.114, -4.716], [-6.155, 1.768, -4.742], [-7.701, 4.438, -4.731], [-3.076, 7.105, -4.708], [-3.075, 1.783, -4.715], [-4.614, 4.424, -4.712], [-9.23, 7.105, -2.831], [-9.23, 1.776, -2.831], [-1.538, 4.441, -2.831], [-6.153, 7.105, -2.831], [-6.153, 1.776, -2.831], [-7.692, 4.441, -2.831], [-3.077, 7.105, -2.831], [-3.077, 1.776, -2.831], [-4.615, 4.441, -2.831], [-1.538, 6.217, -2.204], [-1.538, 0.888, -2.204], [-3.077, 3.553, -2.204], [-7.692, 6.217, -2.204], [-7.692, 0.888, -2.204], [-9.23, 3.553, -2.204], [-4.615, 6.217, -2.204], [-4.615, 0.888, -2.204], [-6.153, 3.553, -2.204], [-1.538, 6.217, -0.317], [-1.538, 0.888, -0.317], [-3.077, 3.553, -0.317], [-7.692, 6.217, -0.317], [-7.692, 0.888, -0.317], [-9.23, 3.553, -0.317], [-4.615, 6.217, -0.317], [-4.615, 0.888, -0.317], [-6.153, 3.553, -0.317], [-7.692, 7.993, 0.314], [-7.692, 2.664, 0.314], [-9.23, 5.329, 0.314], [-4.615, 7.993, 0.314], [-4.615, 2.664, 0.314], [-6.153, 5.329, 0.314], [0.0, 0.0, 0.314], [-1.538, 2.664, 0.314], [-3.077, 5.329, 0.314], [-7.692, 7.993, 2.206], [-7.692, 2.664, 2.206], [-9.23, 5.329, 2.206], [-4.615, 7.993, 2.206], [-4.615, 2.664, 2.206], [-6.153, 5.329, 2.206], [0.0, 0.0, 2.206], [-1.538, 2.664, 2.206], [-3.077, 5.329, 2.206], [-1.538, 6.217, 2.831], [-1.538, 0.888, 2.831], [-3.077, 3.553, 2.831], [-7.692, 6.217, 2.831], [-7.692, 0.888, 2.831], [-9.23, 3.553, 2.831], [-4.615, 6.217, 2.831], [-4.615, 0.888, 2.831], [-6.153, 3.553, 2.831], [-1.534, 6.223, 4.717], [-1.539, 0.885, 4.729], [-3.076, 3.558, 4.712], [-7.697, 6.219, 4.719], [-7.688, 0.892, 4.726], [-9.233, 3.55, 4.723], [-4.612, 6.214, 4.729], [-4.62, 0.893, 4.717], [-6.149, 3.55, 4.728], [-9.232, 7.114, 5.354], [-9.226, 1.772, 5.352], [-1.543, 4.45, 5.336], [-6.159, 7.11, 5.331], [-6.153, 1.777, 5.368], [-7.691, 4.437, 5.337], [-3.068, 7.098, 5.355], [-3.084, 1.786, 5.332], [-4.607, 4.433, 5.359], [-6.156, 7.116, 7.207], [-3.086, 1.794, 7.211], [-7.687, 4.44, 7.217], [-1.548, 4.459, 7.22], [-9.225, 1.771, 7.253], [-9.239, 7.119, 7.256], [-3.064, 7.089, 7.261], [-4.603, 4.42, 7.266], [-6.16, 1.769, 7.286], [-3.07, 0.017, 7.791], [-1.54, 2.685, 7.806], [-6.144, 5.341, 7.814], [-9.228, 5.33, 7.824], [-7.699, 2.68, 7.891], [-7.691, 7.974, 7.895], [-1.546, 7.996, 7.918], [-3.079, 5.312, 7.921], [-4.621, 2.64, 7.92], [-3.04, 0.06, 9.638], [-1.535, 2.721, 9.658], [-6.111, 5.379, 9.676], [-9.216, 5.327, 9.69], [-7.714, 2.71, 9.827], [-7.699, 7.926, 9.825], [-4.648, 2.588, 9.877], [-3.104, 5.286, 9.896], [-0.034, 0.01, 9.903], [-6.017, 7.15, 10.36], [-7.62, 4.548, 10.367], [-2.969, 1.791, 10.383], [-9.306, 1.854, 10.423], [-3.199, 7.106, 10.442], [-1.461, 4.441, 10.456], [-4.735, 4.381, 10.461], [-9.26, 7.026, 10.471], [-6.262, 1.688, 10.512], [-1.77, 2.493, 12.542], [-4.613, 7.508, 12.576], [-9.799, 5.569, 12.617], [-3.174, 5.183, 12.637], [-0.204, 0.126, 12.639], [-4.482, 2.147, 12.683], [-5.845, 4.496, 12.706], [-8.336, 3.302, 12.75], [-7.353, 6.824, 12.759], [-6.918, 1.205, 12.851], [-2.382, 1.12, 14.834], [-3.776, 3.575, 14.899], [-2.542, 6.69, 14.899], [-5.182, 6.009, 14.898], [-7.801, 5.103, 14.928], [-1.168, 4.244, 14.931], [-5.01, 0.378, 14.938], [-9.0, 1.828, 14.948], [-6.37, 2.791, 15.03], [-9.173, 7.454, 15.057], [-7.144, 6.726, 17.221], [-0.433, 0.315, 17.202], [-4.356, 1.911, 17.207], [-8.404, 3.516, 17.212], [-3.186, 5.126, 17.196], [-5.771, 4.362, 17.212], [-9.792, 5.885, 17.199], [-4.543, 7.525, 17.207], [-7.008, 1.124, 17.211], [-1.789, 2.697, 17.187], [-9.184, 7.527, 19.431], [-2.363, 1.1, 19.514], [-6.38, 2.749, 19.429], [-1.185, 4.29, 19.414], [-5.183, 5.974, 19.497], [-7.799, 5.172, 19.472], [-2.528, 6.677, 19.46], [-5.02, 0.36, 19.482], [-9.02, 1.894, 19.451], [-3.781, 3.498, 19.469]]}, "structure_relaxed_in_r2scan": {"lattice_angstrom": [[-1.538, 7.993, 0.0], [-9.23, 0.0, 0.0], [-2.457, -2.57, 35.672]], "species": ["Sc", "Rh", "Sc", "Rh", "Rh", "Sc", "Rh", "Rh", "Sc", "Sc", "Sc", "Sc", "Rh", "Sc", "Rh", "Sc", "Rh", "Rh", "Rh", "Sc", "Si", "Rh", "Si", "Si", "Si", "Si", "Si", "Si", "C", "C", "C", "C", "C", "C", "C", "C", "C", "Si", "Si", "Si", "Si", "Si", "Si", "Si", "Si", "Si", "C", "C", "C", "C", "C", "C", "C", "C", "C", "Si", "Si", "Si", "Si", "Si", "Si", "Si", "Si", "Si", "C", "C", "C", "C", "C", "C", "C", "C", "C", "Si", "Si", "Si", "Si", "Si", "Si", "Si", "Si", "Si", "C", "C", "C", "C", "C", "C", "C", "C", "C", "Si", "Si", "Si", "Si", "Si", "Si", "Si", "Si", "Si", "C", "C", "C", "C", "C", "C", "C", "C", "C", "Si", "Si", "Si", "Si", "Si", "Si", "Si", "Si", "Si", "C", "C", "C", "C", "C", "C", "C", "C", "C", "Si", "Si", "Si", "Si", "Si", "Si", "Si", "Si", "Si", "C", "C", "C", "C", "C", "C", "C", "C", "C", "Si", "Si", "Si", "Si", "Si", "Si", "Si", "Si", "Si", "C", "C", "C", "C", "C", "C", "C", "C", "C", "Si", "Si", "Si", "Si", "Si", "Si", "Si", "Si", "Si", "Rh", "Rh", "Rh", "Sc", "Sc", "Sc", "Rh", "Sc", "Sc", "Rh", "Sc", "Rh", "Rh", "Sc", "Rh", "Sc", "Rh", "Rh", "Sc", "Sc", "Sc", "Sc", "Sc", "Sc", "Sc", "Rh", "Rh", "Rh", "Rh", "Rh", "Sc", "Sc", "Sc", "Sc", "Sc", "Rh", "Rh", "Rh", "Rh", "Rh"], "cartesian_positions_angstrom": [[-5.984, 6.077, -14.086], [-3.334, 7.03, -14.041], [-9.867, 7.58, -13.986], [-0.485, 2.129, -13.992], [-4.543, 3.838, -14.007], [-1.97, 4.464, -13.895], [-5.79, 0.373, -13.897], [-8.513, 5.126, -13.904], [-3.381, 1.506, -13.852], [-7.018, 2.707, -13.78], [-1.232, 0.72, -11.938], [-4.067, 5.832, -11.861], [-1.293, 6.0, -11.717], [-7.806, 6.639, -11.683], [-6.195, 4.11, -11.74], [-9.13, 3.606, -11.583], [-7.872, 0.9, -11.57], [-3.896, 0.223, -11.454], [-3.364, 3.267, -11.198], [-5.826, 1.814, -10.296], [-2.1, 4.796, -9.814], [-3.082, 7.116, -9.8], [-9.855, 7.252, -9.766], [-2.785, 1.542, -9.75], [-7.297, 4.829, -9.73], [-5.894, 6.816, -9.652], [-4.698, 4.534, -9.638], [-9.415, 1.459, -9.655], [-1.578, 4.455, -7.965], [-6.123, 1.774, -7.968], [-9.274, 7.121, -7.937], [-7.657, 4.468, -7.902], [-3.05, 1.743, -7.884], [-6.113, 7.094, -7.811], [-9.22, 1.773, -7.828], [-4.615, 4.425, -7.78], [-3.082, 7.107, -7.694], [-6.157, 0.022, -7.335], [-9.248, 5.34, -7.327], [-7.636, 2.656, -7.322], [-1.54, 2.683, -7.269], [-4.622, 2.623, -7.27], [-3.078, 5.338, -7.186], [-4.599, 7.99, -7.177], [-6.143, 5.332, -7.16], [-1.55, 7.988, -7.171], [-7.699, 7.987, -5.39], [-7.682, 2.67, -5.386], [-9.235, 5.327, -5.395], [-4.621, 8.002, -5.298], [-4.609, 2.651, -5.356], [-6.152, 5.327, -5.302], [0.01, 0.004, -5.301], [-1.538, 2.674, -5.363], [-3.074, 5.317, -5.306], [-9.221, 7.102, -4.73], [-9.219, 1.788, -4.73], [-1.532, 4.44, -4.722], [-6.164, 7.114, -4.716], [-6.154, 1.77, -4.743], [-7.699, 4.434, -4.732], [-3.077, 7.106, -4.706], [-3.076, 1.782, -4.716], [-4.612, 4.424, -4.711], [-9.23, 7.105, -2.831], [-9.23, 1.776, -2.831], [-1.538, 4.441, -2.831], [-6.153, 7.105, -2.831], [-6.153, 1.776, -2.831], [-7.692, 4.441, -2.831], [-3.077, 7.105, -2.831], [-3.077, 1.776, -2.831], [-4.615, 4.441, -2.831], [-1.538, 6.217, -2.204], [-1.538, 0.888, -2.204], [-3.077, 3.553, -2.204], [-7.692, 6.217, -2.204], [-7.692, 0.888, -2.204], [-9.23, 3.553, -2.204], [-4.615, 6.217, -2.204], [-4.615, 0.888, -2.204], [-6.153, 3.553, -2.204], [-1.538, 6.217, -0.317], [-1.538, 0.888, -0.317], [-3.077, 3.553, -0.317], [-7.692, 6.217, -0.317], [-7.692, 0.888, -0.317], [-9.23, 3.553, -0.317], [-4.615, 6.217, -0.317], [-4.615, 0.888, -0.317], [-6.153, 3.553, -0.317], [-7.692, 7.993, 0.314], [-7.692, 2.664, 0.314], [-9.23, 5.329, 0.314], [-4.615, 7.993, 0.314], [-4.615, 2.664, 0.314], [-6.153, 5.329, 0.314], [0.0, 0.0, 0.314], [-1.538, 2.664, 0.314], [-3.077, 5.329, 0.314], [-7.692, 7.993, 2.206], [-7.692, 2.664, 2.206], [-9.23, 5.329, 2.206], [-4.615, 7.993, 2.206], [-4.615, 2.664, 2.206], [-6.153, 5.329, 2.206], [0.0, 0.0, 2.206], [-1.538, 2.664, 2.206], [-3.077, 5.329, 2.206], [-1.538, 6.217, 2.831], [-1.538, 0.888, 2.831], [-3.077, 3.553, 2.831], [-7.692, 6.217, 2.831], [-7.692, 0.888, 2.831], [-9.23, 3.553, 2.831], [-4.615, 6.217, 2.831], [-4.615, 0.888, 2.831], [-6.153, 3.553, 2.831], [-1.538, 6.221, 4.715], [-1.544, 0.884, 4.731], [-3.082, 3.554, 4.71], [-7.701, 6.215, 4.72], [-7.692, 0.891, 4.725], [-9.238, 3.548, 4.724], [-4.617, 6.211, 4.733], [-4.625, 0.89, 4.718], [-6.153, 3.545, 4.729], [-9.237, 7.113, 5.35], [-9.231, 1.77, 5.352], [-1.552, 4.448, 5.333], [-6.164, 7.107, 5.334], [-6.159, 1.772, 5.37], [-7.695, 4.433, 5.337], [-3.072, 7.095, 5.356], [-3.091, 1.783, 5.333], [-4.613, 4.429, 5.36], [-6.165, 7.11, 7.209], [-3.098, 1.789, 7.209], [-7.695, 4.434, 7.214], [-1.562, 4.453, 7.212], [-9.234, 1.768, 7.25], [-9.249, 7.113, 7.249], [-3.072, 7.085, 7.259], [-4.615, 4.413, 7.27], [-6.171, 1.761, 7.296], [-3.077, 0.012, 7.796], [-1.551, 2.679, 7.805], [-6.154, 5.336, 7.825], [-9.242, 5.322, 7.811], [-7.712, 2.678, 7.901], [-7.703, 7.959, 7.904], [-1.554, 7.994, 7.918], [-3.092, 5.307, 7.925], [-4.631, 2.63, 7.934], [-3.052, 0.061, 9.634], [-1.549, 2.714, 9.649], [-6.133, 5.379, 9.686], [-9.238, 5.312, 9.657], [-7.725, 2.705, 9.835], [-7.715, 7.92, 9.836], [-4.659, 2.585, 9.893], [-3.117, 5.286, 9.887], [-0.039, 0.005, 9.893], [-6.022, 7.15, 10.37], [-7.658, 4.559, 10.368], [-2.972, 1.784, 10.4], [-9.324, 1.851, 10.413], [-3.204, 7.11, 10.436], [-1.477, 4.433, 10.451], [-4.746, 4.385, 10.468], [-9.282, 6.995, 10.462], [-6.276, 1.68, 10.533], [-1.72, 2.543, 12.56], [-4.567, 7.575, 12.589], [-9.764, 5.491, 12.571], [-3.165, 5.206, 12.595], [-0.159, 0.126, 12.601], [-4.459, 2.175, 12.656], [-5.811, 4.527, 12.737], [-8.284, 3.287, 12.7], [-7.355, 6.875, 12.708], [-6.891, 1.232, 12.894], [-2.349, 1.138, 14.813], [-3.75, 3.593, 14.903], [-2.51, 6.699, 14.897], [-5.163, 6.043, 14.865], [-7.774, 5.12, 14.943], [-1.136, 4.244, 14.902], [-4.985, 0.395, 14.949], [-8.958, 1.838, 14.972], [-6.336, 2.825, 15.017], [-9.15, 7.456, 15.046], [-7.12, 6.729, 17.212], [-0.416, 0.328, 17.192], [-4.329, 1.917, 17.194], [-8.382, 3.523, 17.208], [-3.168, 5.13, 17.172], [-5.746, 4.365, 17.212], [-9.775, 5.894, 17.197], [-4.521, 7.531, 17.192], [-6.984, 1.13, 17.211], [-1.766, 2.714, 17.176], [-9.174, 7.528, 19.423], [-2.338, 1.105, 19.513], [-6.363, 2.74, 19.428], [-1.165, 4.3, 19.41], [-5.166, 5.974, 19.498], [-7.78, 5.17, 19.464], [-2.522, 6.681, 19.452], [-4.989, 0.36, 19.462], [-8.999, 1.897, 19.438], [-3.762, 3.503, 19.456]]}}, {"contact_face": "(111)", "contact_strains_percent": [3.5, 3.5], "area_angstrom2": 57.4, "formula": "C56Rh22Sc23Si60", "electron_barrier_eV": 1.44, "hole_barrier_eV": 1.47, "interface_energy_J_per_m2": 1.74, "rough_electron_barrier_at_the_opposite_face_eV": 1.84, "k_mesh": [4, 4, 1], "largest_force_eV_per_angstrom": 0.049, "relaxation_settled": true, "thickest_mixed_layer_angstrom": 0.0, "contact_atoms": 45, "contact_atoms_over_3.6_angstrom_from_the_semiconductors": 27, "structure_from_the_learned_potential": {"lattice_angstrom": [[-1.538, 7.993, 0.0], [-6.153, -5.329, 0.0], [0.565, -2.867, 35.083]], "species": ["Rh", "Rh", "Rh", "Sc", "Sc", "Sc", "Rh", "Rh", "Rh", "Rh", "Sc", "Sc", "Si", "Si", "Si", "Si", "Si", "C", "C", "C", "C", "C", "C", "C", "Si", "Si", "Si", "Si", "Si", "Si", "Si", "C", "C", "C", "C", "C", "C", "C", "Si", "Si", "Si", "Si", "Si", "Si", "Si", "C", "C", "C", "C", "C", "C", "C", "Si", "Si", "Si", "Si", "Si", "Si", "Si", "C", "C", "C", "C", "C", "C", "C", "Si", "Si", "Si", "Si", "Si", "Si", "Si", "C", "C", "C", "C", "C", "C", "C", "Si", "Si", "Si", "Si", "Si", "Si", "Si", "C", "C", "C", "C", "C", "C", "C", "Si", "Si", "Si", "Si", "Si", "Si", "Si", "C", "C", "C", "C", "C", "C", "C", "Si", "Si", "Si", "Si", "Si", "Si", "Si", "C", "C", "C", "C", "C", "C", "C", "Si", "Si", "Si", "Si", "Si", "Si", "Sc", "Sc", "Sc", "Rh", "Rh", "Rh", "Sc", "Sc", "Sc", "Rh", "Rh", "Rh", "Sc", "Sc", "Sc", "Rh", "Rh", "Rh", "Sc", "Sc", "Sc", "Rh", "Rh", "Rh", "Sc", "Sc", "Sc", "Rh", "Rh", "Rh", "Sc", "Sc", "Sc"], "cartesian_positions_angstrom": [[-6.221, -1.514, -13.626], [-4.584, 2.867, -13.285], [-1.583, -0.679, -13.219], [-1.955, 1.927, -12.485], [-3.767, -2.251, -12.363], [-6.788, 0.892, -12.343], [-2.982, 4.633, -11.385], [-4.187, 0.518, -11.33], [-6.472, 3.405, -11.129], [-6.315, -1.818, -11.095], [-1.581, -0.769, -10.29], [-3.165, 2.381, -9.849], [-4.838, 4.688, -9.832], [-6.083, 1.574, -9.748], [-4.52, -1.128, -9.718], [-1.372, 4.878, -9.716], [-6.439, -3.62, -9.706], [-1.544, -0.883, -7.942], [-4.623, 4.419, -7.921], [-1.543, 4.464, -7.869], [-4.615, -0.907, -7.848], [-6.12, 1.763, -7.851], [-6.172, -3.557, -7.839], [-3.078, 1.791, -7.778], [-3.048, 0.01, -7.28], [-1.564, 7.964, -7.28], [-3.093, 5.37, -7.29], [-4.623, -2.686, -7.236], [-1.553, 2.67, -7.216], [-6.14, -0.007, -7.216], [-4.607, 2.66, -7.208], [-4.614, -2.672, -5.344], [-6.15, -0.002, -5.333], [-3.077, -0.007, -5.351], [-4.624, 2.675, -5.324], [-0.002, -0.008, -5.36], [-1.532, 2.676, -5.325], [-3.084, 5.328, -5.368], [-6.153, -3.56, -4.724], [-1.544, 4.447, -4.72], [-4.608, -0.89, -4.721], [-6.16, 1.779, -4.718], [-1.543, -0.891, -4.733], [-3.077, 1.772, -4.729], [-4.613, 4.446, -4.717], [-6.153, -3.553, -2.831], [-1.538, 4.441, -2.831], [-4.615, -0.888, -2.831], [-6.153, 1.776, -2.831], [-1.538, -0.888, -2.831], [-3.077, 1.776, -2.831], [-4.615, 4.441, -2.831], [-1.538, 0.888, -2.204], [-3.077, 3.553, -2.204], [-6.153, -1.776, -2.204], [-1.538, 6.217, -2.204], [-3.077, -1.776, -2.204], [-4.615, 0.888, -2.204], [-6.153, 3.553, -2.204], [-1.538, 0.888, -0.317], [-3.077, 3.553, -0.317], [-6.153, -1.776, -0.317], [-1.538, 6.217, -0.317], [-3.077, -1.776, -0.317], [-4.615, 0.888, -0.317], [-6.153, 3.553, -0.317], [-4.615, -2.664, 0.314], [-6.153, 0.0, 0.314], [-3.077, 0.0, 0.314], [-4.615, 2.664, 0.314], [0.0, 0.0, 0.314], [-1.538, 2.664, 0.314], [-3.077, 5.329, 0.314], [-4.615, -2.664, 2.206], [-6.153, 0.0, 2.206], [-3.077, 0.0, 2.206], [-4.615, 2.664, 2.206], [0.0, 0.0, 2.206], [-1.538, 2.664, 2.206], [-3.077, 5.329, 2.206], [-1.538, 0.888, 2.831], [-3.077, 3.553, 2.831], [-6.153, -1.776, 2.831], [-1.538, 6.217, 2.831], [-3.077, -1.776, 2.831], [-4.615, 0.888, 2.831], [-6.153, 3.553, 2.831], [-1.547, 0.891, 4.72], [-3.078, 3.555, 4.723], [-6.154, -1.775, 4.717], [-1.532, 6.224, 4.72], [-3.075, -1.784, 4.72], [-4.613, 0.889, 4.722], [-6.154, 3.551, 4.723], [-6.159, -3.556, 5.339], [-1.539, 4.448, 5.34], [-4.61, -0.89, 5.339], [-6.144, 1.779, 5.361], [-1.539, -0.888, 5.338], [-3.084, 1.784, 5.361], [-4.617, 4.432, 5.361], [-1.538, -0.887, 7.209], [-6.164, -3.562, 7.221], [-4.601, -0.891, 7.222], [-1.542, 4.458, 7.223], [-3.082, 1.792, 7.266], [-6.139, 1.777, 7.268], [-4.624, 4.429, 7.268], [-4.635, -2.665, 7.837], [-1.53, 2.684, 7.837], [-6.141, -0.014, 7.839], [-1.552, 7.974, 7.874], [-3.052, 0.002, 7.873], [-3.09, 5.353, 7.875], [-4.615, 2.665, 7.958], [-3.067, 0.047, 9.716], [-7.659, 2.636, 9.717], [-3.122, 5.316, 9.72], [-4.66, -2.641, 9.746], [-1.498, 2.692, 9.746], [-6.151, -0.048, 9.751], [-4.618, 2.666, 9.965], [-6.167, -3.664, 10.293], [-4.507, -0.841, 10.291], [-1.633, 4.508, 10.291], [-2.949, 1.726, 10.433], [-4.637, 4.578, 10.435], [-6.264, 1.693, 10.438], [-1.538, -0.885, 11.082], [-6.152, -1.766, 12.121], [-4.615, 2.667, 12.32], [-3.602, -2.685, 12.759], [-2.066, 1.81, 12.761], [-6.639, 0.89, 12.766], [-2.591, 4.583, 13.61], [-5.746, -4.529, 13.598], [-3.967, -0.04, 13.613], [-1.539, -0.882, 14.515], [-6.154, -1.768, 14.626], [-4.614, 2.668, 14.764], [-3.592, -2.666, 15.475], [-6.654, 0.895, 15.483], [-2.052, 1.791, 15.476], [-2.558, 4.454, 16.35], [-4.1, -0.0, 16.343], [-5.648, -4.432, 16.305], [-6.153, -1.749, 17.299], [-1.545, -0.892, 17.248], [-4.593, 2.666, 17.344], [-3.577, -2.64, 18.166], [-6.66, 0.883, 18.195], [-2.057, 1.788, 18.166], [-2.549, 4.469, 19.116], [-4.091, 0.004, 19.106], [-5.644, -4.442, 18.979], [-6.178, -1.757, 19.995], [-1.496, -0.893, 19.958], [-4.626, 2.7, 20.002], [-3.591, -2.579, 20.859], [-6.558, 0.846, 20.944], [-2.121, 1.768, 20.864]]}, "structure_relaxed_in_r2scan": {"lattice_angstrom": [[-1.538, 7.993, 0.0], [-6.153, -5.329, 0.0], [0.653, -2.903, 35.105]], "species": ["Rh", "Rh", "Rh", "Sc", "Sc", "Sc", "Rh", "Rh", "Rh", "Rh", "Sc", "Sc", "Si", "Si", "Si", "Si", "Si", "C", "C", "C", "C", "C", "C", "C", "Si", "Si", "Si", "Si", "Si", "Si", "Si", "C", "C", "C", "C", "C", "C", "C", "Si", "Si", "Si", "Si", "Si", "Si", "Si", "C", "C", "C", "C", "C", "C", "C", "Si", "Si", "Si", "Si", "Si", "Si", "Si", "C", "C", "C", "C", "C", "C", "C", "Si", "Si", "Si", "Si", "Si", "Si", "Si", "C", "C", "C", "C", "C", "C", "C", "Si", "Si", "Si", "Si", "Si", "Si", "Si", "C", "C", "C", "C", "C", "C", "C", "Si", "Si", "Si", "Si", "Si", "Si", "Si", "C", "C", "C", "C", "C", "C", "C", "Si", "Si", "Si", "Si", "Si", "Si", "Si", "C", "C", "C", "C", "C", "C", "C", "Si", "Si", "Si", "Si", "Si", "Si", "Sc", "Sc", "Sc", "Rh", "Rh", "Rh", "Sc", "Sc", "Sc", "Rh", "Rh", "Rh", "Sc", "Sc", "Sc", "Rh", "Rh", "Rh", "Sc", "Sc", "Sc", "Rh", "Rh", "Rh", "Sc", "Sc", "Sc", "Rh", "Rh", "Rh", "Sc", "Sc", "Sc"], "cartesian_positions_angstrom": [[-6.287, -1.516, -13.624], [-4.645, 2.888, -13.323], [-1.633, -0.692, -13.273], [-2.039, 1.914, -12.486], [-3.771, -2.197, -12.369], [-6.841, 0.888, -12.34], [-2.985, 4.577, -11.395], [-4.259, 0.55, -11.363], [-6.381, 3.434, -11.119], [-6.308, -1.862, -11.09], [-1.598, -0.773, -10.264], [-3.256, 2.366, -9.844], [-4.808, 4.748, -9.814], [-6.184, 1.605, -9.726], [-4.543, -1.092, -9.727], [-1.385, 4.834, -9.724], [-6.419, -3.65, -9.696], [-1.543, -0.878, -7.936], [-4.623, 4.436, -7.92], [-1.545, 4.471, -7.871], [-4.619, -0.904, -7.856], [-6.129, 1.761, -7.848], [-6.175, -3.556, -7.838], [-3.082, 1.79, -7.782], [-3.052, 0.009, -7.276], [-1.571, 7.971, -7.264], [-3.091, 5.377, -7.28], [-4.628, -2.678, -7.231], [-1.558, 2.671, -7.223], [-6.144, -0.008, -7.21], [-4.61, 2.664, -7.213], [-4.614, -2.671, -5.342], [-6.149, -0.001, -5.33], [-3.078, -0.006, -5.351], [-4.624, 2.677, -5.328], [-0.002, -0.007, -5.352], [-1.533, 2.677, -5.331], [-3.082, 5.327, -5.362], [-6.155, -3.557, -4.722], [-1.542, 4.446, -4.718], [-4.607, -0.889, -4.719], [-6.159, 1.781, -4.716], [-1.545, -0.891, -4.728], [-3.077, 1.774, -4.728], [-4.613, 4.446, -4.716], [-6.153, -3.553, -2.831], [-1.538, 4.441, -2.831], [-4.615, -0.888, -2.831], [-6.153, 1.776, -2.831], [-1.538, -0.888, -2.831], [-3.077, 1.776, -2.831], [-4.615, 4.441, -2.831], [-1.538, 0.888, -2.204], [-3.077, 3.553, -2.204], [-6.153, -1.776, -2.204], [-1.538, 6.217, -2.204], [-3.077, -1.776, -2.204], [-4.615, 0.888, -2.204], [-6.153, 3.553, -2.204], [-1.538, 0.888, -0.317], [-3.077, 3.553, -0.317], [-6.153, -1.776, -0.317], [-1.538, 6.217, -0.317], [-3.077, -1.776, -0.317], [-4.615, 0.888, -0.317], [-6.153, 3.553, -0.317], [-4.615, -2.664, 0.314], [-6.153, 0.0, 0.314], [-3.077, 0.0, 0.314], [-4.615, 2.664, 0.314], [0.0, 0.0, 0.314], [-1.538, 2.664, 0.314], [-3.077, 5.329, 0.314], [-4.615, -2.664, 2.206], [-6.153, 0.0, 2.206], [-3.077, 0.0, 2.206], [-4.615, 2.664, 2.206], [0.0, 0.0, 2.206], [-1.538, 2.664, 2.206], [-3.077, 5.329, 2.206], [-1.538, 0.888, 2.831], [-3.077, 3.553, 2.831], [-6.153, -1.776, 2.831], [-1.538, 6.217, 2.831], [-3.077, -1.776, 2.831], [-4.615, 0.888, 2.831], [-6.153, 3.553, 2.831], [-1.546, 0.89, 4.721], [-3.078, 3.554, 4.722], [-6.153, -1.776, 4.717], [-1.532, 6.223, 4.721], [-3.074, -1.784, 4.72], [-4.612, 0.89, 4.722], [-6.153, 3.55, 4.722], [-6.157, -3.557, 5.338], [-1.539, 4.446, 5.338], [-4.609, -0.889, 5.338], [-6.144, 1.778, 5.36], [-1.538, -0.888, 5.345], [-3.082, 1.784, 5.36], [-4.616, 4.432, 5.358], [-1.538, -0.887, 7.221], [-6.16, -3.565, 7.219], [-4.601, -0.888, 7.219], [-1.543, 4.453, 7.22], [-3.082, 1.79, 7.267], [-6.139, 1.774, 7.269], [-4.622, 4.427, 7.263], [-4.631, -2.664, 7.828], [-1.527, 2.68, 7.835], [-6.144, -0.018, 7.837], [-1.547, 7.973, 7.882], [-3.054, 0.003, 7.879], [-3.09, 5.347, 7.877], [-4.614, 2.664, 7.955], [-3.082, 0.055, 9.73], [-7.644, 2.642, 9.734], [-3.124, 5.302, 9.728], [-4.653, -2.636, 9.722], [-1.493, 2.682, 9.736], [-6.162, -0.053, 9.739], [-4.617, 2.665, 9.972], [-6.152, -3.646, 10.298], [-4.526, -0.849, 10.292], [-1.628, 4.492, 10.299], [-2.942, 1.733, 10.448], [-4.648, 4.582, 10.436], [-6.262, 1.676, 10.449], [-1.541, -0.885, 11.046], [-6.158, -1.756, 12.151], [-4.626, 2.676, 12.291], [-3.647, -2.701, 12.775], [-2.094, 1.851, 12.79], [-6.609, 0.908, 12.795], [-2.598, 4.609, 13.602], [-5.775, -4.533, 13.598], [-3.983, -0.023, 13.619], [-1.565, -0.881, 14.549], [-6.173, -1.761, 14.653], [-4.63, 2.674, 14.757], [-3.62, -2.668, 15.478], [-6.67, 0.893, 15.509], [-2.07, 1.804, 15.496], [-2.585, 4.437, 16.383], [-4.12, 0.004, 16.379], [-5.656, -4.428, 16.337], [-6.165, -1.759, 17.316], [-1.564, -0.904, 17.25], [-4.612, 2.664, 17.343], [-3.587, -2.648, 18.178], [-6.667, 0.871, 18.221], [-2.066, 1.766, 18.177], [-2.545, 4.461, 19.133], [-4.1, 0.004, 19.117], [-5.647, -4.476, 19.004], [-6.154, -1.782, 20.004], [-1.502, -0.914, 19.965], [-4.607, 2.682, 20.003], [-3.593, -2.601, 20.857], [-6.544, 0.827, 21.006], [-2.08, 1.739, 20.866]]}}], "notes_on_the_results": {"notes": ["in 1 of its 4 cells the two crystals have mixed, so the interface isn't abrupt: the barrier there is that of the mixed layer found, and not of the contact's own crystal and face, and the interface energy includes the heat of that reaction, as far as this thin cell and short search let it go", "the search could add or remove atoms at the chemical potentials given, as if from a reservoir, and the interface energy includes what that gained; had the two crystals been their only source, with pure elements left over, the same cells would give 2.09 J/m², or less if those elements reacted in turn"]}, "run_times": ["structure search with the learned potential PET-MAD, 4 runs (161 to 212 atoms): 797 to 1,180 s each on 16 vCPUs (AMD EPYC).", "r²SCAN relaxation in our DFT code, 4 runs (161 to 212 atoms): 148 to 848 s each on 16 vCPUs (AMD EPYC, Intel Xeon).", "r²SCAN single point in our DFT code (180 atoms): 1,821 s on 16 vCPUs (Intel Xeon).", "r²SCAN single point in our DFT code, 3 runs (161 to 212 atoms): 170 to 260 s each on 16 vCPUs (AMD EPYC, Intel Xeon)."]}